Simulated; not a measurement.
{"formula": "Zr3Ni", "space_group": "Pnma", "property": "plasma frequency and Fermi velocity", "method": {"name": "r²SCAN", "program": "The DFT code and BoltzTraP2 26.3.1", "known_error": "In our tests on 28 metals, its plasma frequencies missed the measured ones by 13% in the median and were mostly too high, most of all in the magnets Fe and FeSn, at 1.7 and 2.6 times the measured."}, "notes": ["BoltzTraP2 interpolated the bands from 1980 irreducible k-points. The sums over the Fermi surface are at 300 K, without spin–orbit coupling. The plasma frequency is Drude's, unscreened. All electrons are taken to have one mean free path λ, which isn't calculated. Correlations that make electrons heavier are left out."], "caution": "The crystal's structure or ground state is in some doubt; see the notes after the results.", "structure": {"cell": {"a": 6.045, "b": 9.216, "c": 5.786}, "sites": [["Zr", "4c", 0.0346, 0.25, 0.1656], ["Zr", "8d", 0.2003, 0.0566, 0.6392], ["Ni", "4c", 0.3859, 0.25, 0.8939]], "relaxed_in": "r²SCAN", "starting_structure": "a calculated one from the Alexandria database"}, "values": {"plasma_frequency_eV": 1.43, "rms_fermi_velocity_1e5_m_per_s": 1.56, "resistivity_times_mean_free_path_1e-16_ohm_m2": 40.9, "lowest_plasma_frequency_eV": 1.2, "highest_plasma_frequency_eV": 1.67, "resistivity_times_mean_free_path_along_best_axis_1e-16_ohm_m2": 31.6, "resistivity_times_mean_free_path_along_worst_axis_1e-16_ohm_m2": 54.0}, "ground_state": {"method": "r²SCAN", "program": "dft", "energy_above_hull_meV_per_atom": 27, "magnetic_order": "none"}, "notes_on_the_results": {"notes": ["The plasma frequency is 1.67 eV along c, 1.39 along a and 1.20 along b, with a root mean square of 1.43. On their own k-mesh, these sums have 0.65 states per eV and atom at the Fermi level.", "The resistivity times λ is 31.6 × 10⁻¹⁶ Ω m² along c, 43.0 along a and 54.0 along b, with a harmonic mean of 40.9.", "The remaining notes are on the crystal's structure and ground state.", "Another structure of this formula, one built by analogy with a form of Zr₃Fe, in space group Cmcm, lies 22 meV per atom below the crystal."]}, "run_times": {"this_property": ["r²SCAN single point with band energies, 11 runs (16 atoms, 150 k-points): from 8 s (bands at 54 k-points) to 72 s (bands at 320 k-points) on 16 vCPUs, summing to 7.5 min.", "BoltzTraP2, band interpolation and Boltzmann transport, 5 runs (16 atoms): from 3 s (12 bands, 54 irreducible k-points) to 25 s (14 bands, 1,980 irreducible k-points) on 4 vCPUs, summing to 40 s.", "Together these used 2.0 vCPU-hours."]}}